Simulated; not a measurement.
{"formula": "YBS3", "space_group": "P2_1/c", "property": "Seebeck coefficient against doping and temperature", "of": {"carriers": "holes"}, "method": {"name": "Boltzmann equation at a constant relaxation time, on HSE06's bands with spin–orbit coupling, as our own script fitted them to its levels and r²SCAN's", "program": "The DFT code and BoltzTraP2 26.3.1", "known_error": "In our only tests with gaps over 1 eV in r²SCAN, on three oxides and TiCoSb, whose gaps reach 2.2 eV, it fell short of all 14 measured coefficients, typically by a third. Our checks add no k-points between the lines that a note describes, so a value can occasionally be off by several times what they show, above all where many bands cross near an edge, as in a supercell."}, "notes": ["Each mass is that of one parabolic band with as many holes and the same conductivity or Seebeck coefficient.", "The values without an axis are for grains of all orientations side by side. In so low a symmetry the axes are the conductivity's principal ones, which are found anew at each doping and temperature.", "While one sign of carrier conducts, the coefficient depends on how the relaxation time changes with energy, and not on its length. The second set of values has scattering in proportion to the density of states, which in doped crystals missed measurements by more, nearly always falling short, and sometimes had the wrong sign.", "The highest power factor is sought among the dopings of 10¹⁷ to 10²¹ per cm³ that give the coefficient the carriers' own sign, and leave the Fermi level within 0.5 eV of the gap.", "Doping only moves the Fermi level in the static crystal's bands, which is crude at 10²¹ per cm³. Phonon drag and polarons are left out, and whether the crystal can be so doped or so heated isn't calculated.", "The remaining notes are on the crystal's structure and ground state.", "The gap in r²SCAN is typically 20 to 30% too narrow, by our tests."], "values": {"net_doping_per_cm3": [1e+18, 1e+19, 1e+20, 1e+21], "seebeck_coefficient_microvolt_per_K": {"300 K": [608, 410, 216, 70], "600 K": [697, 499, 303, 130], "900 K": [748, 549, 352, 165]}, "seebeck_coefficient_with_scattering_by_density_of_states_microvolt_per_K": {"300 K": [568, 371, 180, 22], "600 K": [643, 444, 248, 68], "900 K": [690, 492, 295, 108]}, "seebeck_coefficient_by_axis_microvolt_per_K": {"best conducting": {"300 K": [614, 416, 222, 79], "600 K": [710, 512, 316, 145], "900 K": [762, 563, 366, 178]}, "second": {"300 K": [601, 403, 208, 46], "600 K": [670, 472, 274, 88], "900 K": [709, 511, 313, 119]}, "third": {"300 K": [584, 387, 201, 126], "600 K": [730, 533, 341, 174], "900 K": [790, 592, 395, 205]}}, "conductivity_over_relaxation_time_1e18_per_ohm_m_s": {"300 K": [0.02, 0.2, 2.0, 17], "600 K": [0.017, 0.17, 1.7, 15], "900 K": [0.014, 0.14, 1.4, 12]}, "conductivity_over_relaxation_time_by_axis_1e18_per_ohm_m_s": {"best conducting": {"300 K": [0.035, 0.35, 3.5, 31], "600 K": [0.032, 0.32, 3.2, 29], "900 K": [0.029, 0.28, 2.8, 26]}, "second": {"300 K": [0.024, 0.24, 2.3, 16], "600 K": [0.018, 0.18, 1.7, 12], "900 K": [0.013, 0.13, 1.2, 9.2]}, "third": {"300 K": [0.0023, 0.023, 0.2, 2.1], "600 K": [0.002, 0.02, 0.2, 2.2], "900 K": [0.002, 0.02, 0.2, 2.1]}}, "fermi_level_below_the_valence_band_top_eV": {"300 K": [-0.12, -0.06, 0.01, 0.13], "600 K": [-0.3, -0.18, -0.06, 0.1], "900 K": [-0.5, -0.32, -0.14, 0.07]}, "conductivity_mass_in_electron_masses": {"300 K": [1.4, 1.4, 1.4, 1.7], "600 K": [1.6, 1.6, 1.6, 1.9], "900 K": [2.0, 2.0, 2.0, 2.3]}, "seebeck_mass_in_electron_masses": {"300 K": [2.4, 2.4, 2.4, 2.4], "600 K": [2.4, 2.4, 2.4, 2.5], "900 K": [2.4, 2.4, 2.4, 2.3]}, "highest_power_factor_over_relaxation_time_1e10_W_per_m_K2_s": {"300 K": 10, "600 K": 25, "900 K": 34}, "doping_at_that_power_factor_per_cm3": {"300 K": 2e+20, "600 K": 7e+20, "900 K": 9e+20}, "seebeck_coefficient_at_that_power_factor_microvolt_per_K": {"300 K": 154, "600 K": 150, "900 K": 174}, "gap_of_these_bands_eV": 2.86}, "structure": {"cell": {"a": 6.262, "b": 7.133, "c": 10.463, "beta": 124.07}, "sites": [["Y", "4e", 0.2028, 0.1282, 0.2474], ["B", "4e", 0.1972, 0.6521, 0.0936], ["S", "4e", 0.0617, 0.1973, 0.9321], ["S", "4e", 0.2756, 0.6855, 0.9523], ["S", "4e", 0.3843, 0.0041, 0.7551]], "relaxed_in": "r²SCAN", "starting_structure": "a calculated one from the Alexandria database"}, "ground_state": {"method": "r²SCAN", "program": "dft", "energy_above_hull_meV_per_atom": 28, "magnetic_order": "none"}, "notes_on_the_results": {"notes": ["The bands are r²SCAN's, corrected by a fit to HSE06's own levels at 36 k-points. Near the edges the fit misses a point that is left out of it by about 2 meV, on average.", "The bands have a gap of 2.86 eV, against a gap of 2.27 eV in r²SCAN with spin–orbit coupling.", "Within 0.3 eV of their top, the valence bands have maxima at a point near k = (0.32, 0, 0.04) (2 valleys) and at the zone-boundary point k = (0.5, 0, 0) (one valley, 0.12 eV lower). Here k is in the reciprocal axes of the conventional cell. Valleys with a barrier of under 15 meV between them count as one. Where two bands cross, the interpolation can make the crossing look like a valley.", "The sums count the calculated bands' states within 1.2 eV of the band edges, with BoltzTraP2's limit on the Fermi function's argument (fd._FD_XMAX) set to 60. For the second set, our script finds the mean squared velocity at each energy in bins of 0.005 meV, on up to eight randomly shifted k-meshes.", "BoltzTraP2 interpolated the bands from 556 k-points that symmetry leaves distinct, and misses further points near the edges by about 1 meV. The crystal's lattice planes lie up to 8.7 Å apart, so each k-point near a band edge was put on a line of 16 across the zone, at right angles to those planes. As a check, the sums were repeated with lines of half as many, and with a Fourier series that is smoother from one line to the next, each time with other random shifts. That changes the given tables of Seebeck coefficients and conductivities by 4% or less, with a coefficient's size taken as at least 86 μV/K and at most 500."]}, "run_times": {"this_property": ["r²SCAN+SOC single point with band energies, 5 runs (20 atoms, 24 k-points): from 11 s (bands at 5 k-points) to 71 s (bands at 109 k-points) on 16 vCPUs (AMD EPYC), summing to 3.1 min.", "Gaussian-process model of a hybrid's correction to the bands, 3 runs: 1 to 2 s each on 4 vCPUs (AMD EPYC), summing to 5 s.", "HSE06+SOC single point with band energies, 2 runs (20 atoms, 12 k-points, light settings): 2.4 min (bands at 12 k-points) and 2.9 min (bands at 18 k-points) on 16 vCPUs (AMD EPYC).", "r²SCAN+SOC single point with band energies, 4 runs (20 atoms, 24 k-points, bands at 85 k-points): 37 to 96 s each on 16 vCPUs (Intel Xeon), summing to 4.1 min.", "BoltzTraP2, band interpolation and Boltzmann transport, 3 runs (20 atoms, 14 bands): from 15 s (300 irreducible k-points) to 20 s (556 irreducible k-points) on 4 vCPUs (Intel Xeon), summing to 52 s.", "BoltzTraP2, band interpolation and search for valleys (20 atoms, 14 bands, 222 irreducible k-points): 3 s on 4 vCPUs (Intel Xeon).", "Together these used 3.4 vCPU-hours."]}}